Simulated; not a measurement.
{"formula": "Zr2N", "space_group": "P4_2/mnm", "property": "phonon-limited electrical resistivity", "method": {"name": "Harmonic phonons and their coupling to the electrons by linear response in r²SCAN, without spin–orbit coupling, and then the Boltzmann equation, whose result our own script scales to the converged plasma energy", "program": "dft", "known_error": "In our tests it gave 0.35 to 1.6 times the measured resistivities of 37 compounds, and typically 0.85 times."}, "notes": ["The mesh of phonons stands for a supercell 13 Å wide. The electrons' smearing of 0.4 eV, with which the phonons were calculated, can hide a weak charge-density wave. For the sums over the Fermi surface, the phonons and their coupling were interpolated onto a much denser mesh.", "The resistivity that is given without an axis is the inverse of the conductivity's mean over directions, the mean free path is a mean too, and the plasma energy a root mean square.", "In our tests on 20 superconductors, λ in r²SCAN was typically 1.5 times the value inferred from experiment."], "caution": "Some of these results are doubtful; see the notes after them.", "structure": {"cell": {"a": 5.415, "c": 3.302}, "sites": [["Zr", "4f", 0.2964, 0.2964, 0], ["N", "2a", 0, 0, 0]], "relaxed_in": "r²SCAN", "starting_structure": "a guess, made by putting other elements into another crystal's structure, and relaxing or resizing it with learned potentials"}, "values": {"resistivity_300K_microohm_cm": 27, "resistivity_by_axis_300K_microohm_cm": {"a": 44, "c": 16}, "resistivity_rise_300K_percent_per_K": 0.42, "resistivity_77K_microohm_cm": 2.7, "resistivity_of_8nm_wire_along_best_of_three_axes_300K_microohm_cm": 22, "current_weighted_mean_free_path_300K_nm": 5.8, "drude_lifetime_300K_fs": 11, "electronic_thermal_conductivity_by_wiedemann_franz_300K_W_per_m_K": 27, "plasma_energy_eV": 4.0, "plasma_energy_by_axis_eV": {"a": 3.2, "c": 5.2}, "root_mean_square_fermi_speed_1e6_m_per_s": 0.48, "states_of_both_spins_at_fermi_level_per_eV_per_atom": 0.43, "electron_phonon_coupling_lambda": 0.41, "transport_electron_phonon_coupling": 0.43, "phonon_energy_below_which_half_of_the_transport_coupling_lies_meV": 24, "phonon_energy_below_which_half_of_the_resistivity_at_77K_lies_meV": 21}, "ground_state": {"method": "r²SCAN", "program": "dft", "energy_above_hull_meV_per_atom": 0, "magnetic_order": "none"}, "notes_on_the_results": {"notes": ["In μΩ cm, the resistivity is 1207 times the transport coupling, λ_tr, over the square of the plasma energy in eV, times 0.87 for how fully 300 K excites the phonons, and times 0.96 for the rest: the current favours the states that scatter least, and the bands change within kT of the Fermi level. The rise with temperature and the value at 77 K are by Ziman's formula, which at 77 K lay 10 to 80% above the full Boltzmann equation in our tests.", "The wire is a square one along c, the best of three directions at right angles, whose walls scatter every electron diffusely. Wires in other directions may differ: in our two tests on cubic metals, they gave up to 7% more in NiAl, and about twice as much in ReO₃.", "The mean free path isn't scaled to the converged plasma energy, and its convergence with the mesh for the Fermi surface wasn't checked. With an eighth of the points on the mesh for the Fermi surface, the resistivity comes out 1% lower, and the wire's differs by 1%. The full mesh's density of states is within 3% of the converged one. The phonons' own mesh wasn't refined.", "The remaining notes are on the crystal's structure and ground state.", "The crystal's relaxation began in space group Pnnm with 6 atoms in the primitive cell, and ended within 0.03 Å of the higher symmetry of space group P4_2/mnm."]}, "run_times": {"this_property": ["r²SCAN single point, 2 runs (6 atoms): 7 s (90 k-points) and 14 s (882 k-points) on 4 vCPUs (Intel Xeon).", "r²SCAN relaxation (6 atoms, 384 k-points, 4 steps): 12 s on 4 vCPUs (Intel Xeon).", "r²SCAN DFPT electron–phonon coupling with its ground state, Boltzmann resistivity and Eliashberg equations (6 atoms, 432 k-points, 16-point q-mesh, 5,488-point fine k- and q-mesh): 13 min on 16 vCPUs (Intel Xeon).", "Together these used 3.4 vCPU-hours."]}}